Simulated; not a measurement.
{"formula": "NiSn3(PO4)4", "space_group": "Pm", "property": "band gap", "method": {"name": "HSE06, without phonons or spin–orbit coupling, but for the values that name the coupling", "program": "dft", "known_error": "In our tests on 44 magnetic insulators of 3d metals, HSE06 missed the measured gap, mostly an edge of absorption, by 0.7 eV on average, and was usually too wide."}, "notes": ["Whether the gap is direct is judged in the zone of the magnetic cell, which is twice as large as the crystal's primitive cell and folds its bands.", "That is with the moments along c, and is only an estimate, since a magnet's band edges may be other states in the two methods.", "The remaining notes are on the crystal's structure and ground state.", "r²SCAN+U can choose the wrong magnetic order, or give one to a crystal that really has none."], "structure": {"cell": {"a": 4.98, "b": 6.018, "c": 10.054, "beta": 90.4}, "sites": [["Ni", "1a", 0.0382, 0, -0.0023], ["Sn", "1a", 0.3761, 0, 0.5099], ["Sn", "1b", 0.5359, 0.5, 0.9456], ["Sn", "1b", 0.8743, 0.5, 0.4421], ["P", "1a", 0.5703, 0, 0.8184], ["P", "1a", 0.7839, 0, 0.314], ["P", "1b", 0.1046, 0.5, 0.1227], ["P", "1b", 0.3569, 0.5, 0.6535], ["O", "1a", 0.0597, 0, 0.3842], ["O", "1a", 0.2719, 0, 0.8379], ["O", "1a", 0.6378, 0, 0.6681], ["O", "1a", 0.8114, 0, 0.1665], ["O", "1b", 0.1645, 0.5, 0.268], ["O", "1b", 0.2603, 0.5, 0.7985], ["O", "1b", 0.6568, 0.5, 0.6505], ["O", "1b", 0.7986, 0.5, 0.0972], ["O", "2c", 0.2442, 0.3001, 0.0495], ["O", "2c", 0.2277, 0.2958, 0.5803], ["O", "2c", 0.6082, 0.1933, 0.3749], ["O", "2c", 0.717, 0.2008, 0.8887]], "relaxed_in": "r²SCAN+U (U = 2.4 eV on Ni)", "starting_structure": "a calculated one from the Materials Project"}, "values": {"band_gap_eV": 2.04, "gap_type": "indirect", "least_direct_gap_eV": 2.19, "band_gap_with_spin_orbit_eV": 2.04, "sizes_of_the_largest_moments_within_atomic_spheres_μB": {"Ni": 1.75}}, "ground_state": {"method": "r²SCAN+U", "program": "dft", "energy_above_hull_meV_per_atom": 113, "band_gap_eV": 1.28, "band_gap_with_spin_orbit_eV": 1.28, "magnetic_order": "antiferromagnetic"}, "notes_on_the_results": {"notes": ["Spin–orbit coupling doesn't change the gap in r²SCAN+U on this structure, and so is taken not to change HSE06's."]}, "run_times": {"this_property": ["HSE06 single point with band energies (48 atoms, 12 k-points, bands at 5 k-points, spin-polarised): 80 s on 32 vCPUs (AMD EPYC)."]}}